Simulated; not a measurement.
{"formula": "SrCdTi2O6", "space_group": "C2/c", "property": "orbital make-up of the electronic states", "method": {"name": "r²SCAN, with Löwdin's projections of the states", "program": "our DFT code", "known_error": "In our tests on 61 crystals, our DFT code and VASP agreed within 0.05 eV on a centre and 1 point on a share nine times in ten, but another choice of orbitals often changes a share by 10 to 60% of itself, and typically moves a centre by 0.1 eV, or by 0.3 for an early metal's d and 0.7 for a metal's p."}, "notes": ["Our DFT code projects the states on free atoms' orbitals, made orthogonal by Löwdin's method, and our own script averages over energy, so counts and shares are approximate.", "A shell's centre is the mean energy of the middle 80% of its filled states, over all its element's atoms, and its marks are the means around their 10% and 90% points. Its count includes its share of the bonds, so a formally empty shell has one too.", "What a shell has below the lowest energy that is counted, as in the 2s bands of N, O and F, is left out, so its count can be short.", "In our tests against measurement (in arXiv:1505.05245 and arXiv:2007.11150), r²SCAN put the d states of Zn and Cd 1.6 to 3.2 eV too high.", "Energies are from the valence-band top, and states are counted down to −12 eV, or −17 for Cd 4d. A shell may have gaps between its marks, so its centre is a mean and needn't be a level. Weight in a distant band can pull a mark far out, and the centre too.", "The shares of the highest filled and the lowest empty state are means over any states that are degenerate with them. Those within 0.3 eV can differ, since a flatter band nearby can outweigh that state.", "The rest of the states lies in shells that aren't named, such as most elements' outer s, or in no orbital, as between the atoms. At the lowest empty state it is so large that the named shells are a poor description. Most metals' empty p shells aren't projected on, so their neighbours' counts and shares take in part of that weight.", "The empty d shell of Sr is projected on for the shares, and not for the counts.", "The d shell of Sr is wide enough to take in part of the neighbours' states, so its weight in the filled states can be too high.", "The remaining notes are on the crystal's structure and ground state.", "In a wide-gap oxide of Ti, V, Nb, Ta, Mo or W, the gap in r²SCAN is typically 0 to 15% below the measured edge of absorption, by our tests."], "values": {"filled_shells": {"Cd 4d": {"electrons_per_atom": 9.9, "centre_eV": -6.36, "lower_mark_eV": -6.5, "upper_mark_eV": -5.0}, "Ti 3d": {"electrons_per_atom": 2.0, "centre_eV": -2.64, "lower_mark_eV": -3.8, "upper_mark_eV": -1.2}, "O 2p": {"electrons_per_atom": 5.0, "centre_eV": -1.85, "lower_mark_eV": -3.6, "upper_mark_eV": -0.4}}, "shares_within_0.3_eV_of_the_valence_band_top_percent": {"O 2p": 94, "Cd 4d": 3, "Ti 3d": 1, "Sr 4d": 1, "the rest": 2}, "shares_within_0.3_eV_of_the_conduction_band_bottom_percent": {"Ti 3d": 69, "O 2p": 11, "Sr 4d": 1, "the rest": 19}, "shares_of_the_highest_filled_state_percent": {"O 2p": 94, "Cd 4d": 4, "the rest": 1}, "shares_of_the_lowest_empty_state_percent": {"O 2p": 7, "Ti 3d": 6, "Sr 4d": 2, "Cd 4d": 1, "the rest": 84}}, "structure": {"cell": {"a": 9.336, "b": 11.124, "c": 6.507, "beta": 115.62}, "sites": [["Sr", "4e", 0, 0.1045, 0.25], ["Cd", "4e", 0, 0.7842, 0.25], ["Ti", "8f", 0.1467, 0.426, 0.1862], ["O", "8f", 0.1073, 0.2729, 0.096], ["O", "8f", 0.1151, 0.4618, 0.4522], ["O", "8f", 0.139, 0.0717, 0.6745]], "relaxed_in": "r²SCAN", "starting_structure": "a calculated one from the Alexandria database"}, "ground_state": {"method": "r²SCAN", "program": "our DFT code", "energy_above_hull_meV_per_atom": 89, "magnetic_order": "none"}, "run_times": {"this_property": ["Our DFT code, r²SCAN single point with density of states, 2 runs (20 atoms, 80 k-points, 810-point k-mesh for the density of states): 64 to 76 s each on 16 vCPUs (Intel Xeon).", "Of these, the runs added for the analysis of the shells (methods run: r²SCAN) used 20 vCPU-minutes.", "Of these, the runs added for the analysis of the band edges (methods run: r²SCAN) used 17 vCPU-minutes.", "A calculation may also rest on runs that weren't added for it."]}}